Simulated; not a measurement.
{"formula": "ErPO4", "space_group": "I4_1/amd", "property": "relaxed structure and ground state", "method": {"name": "r²SCAN+D3", "program": "our DFT code", "in_general": "The crystal is relaxed with density functional theory in our DFT code, a plane-wave PAW code, using r²SCAN+D3, with spin. That is r²SCAN, a meta-GGA functional, with the D3(BJ) correction for dispersion forces. DFT starts from a learned potential's guess (PET-MAD or PET-OMat) where that lies near the starting structure, and from the starting structure too where the guess goes far. A few collinear magnetic orders are tried wherever a moment survives, and the relaxation keeps the starting symmetry unless such an order lowers it. All this is at 0 K, for perfectly ordered crystals, without zero-point energy, spin–orbit coupling or a Hubbard U. D3 adds an attraction between pairs of atoms, whose strength goes by their elements and their numbers of neighbours. It is used with Becke–Johnson damping and without its three-body term. D4 has one, but its pair terms differ too, since they depend on charges and have other fitted numbers. In the binding between layers, chains or molecules, that difference outweighed the triples in about half of 38 crystals that we compared. For some elements the pairs' strength can change abruptly with the number of neighbours, which put steps of up to 75 meV per atom in the energies of their measured crystals as we scaled the cells. Such steps turned up with Cr, Mn, Fe, Co, Ni, Ge, Mo, Tc, Ru, Pd, In, Sn, W, Re, Tl and Pb, though seldom with some of them.", "caveats": ["Holding 4f in the core leaves false steps in formation energy. Beyond La's own error against measurement, our sesquioxides in plain r²SCAN are bound too weakly by 0.4 eV for each Pr, 0.25 for Nd and 0.1 for Sm, and too strongly by up to 0.1 for Tb to Er and 0.2 for Tm.", "The steps are smaller in alloys. The energy above competing phases mostly cancels these steps. A frozen 4f shell overstates the lanthanides' contraction. In our r²SCAN tests against measured cells, insulators' volumes were typically 2% too large with Pr or Nd and 1 to 2% too small with Dy to Tm, against 0.5% too large with Y, La or Lu.", "Our PAW files hold the 4f electrons of Er in the core, as those of a trivalent ion, so its 4f moments and levels are left out unless a method treats that shell by name."]}, "notes": ["Er is calculated as trivalent, with its 4f electrons held in the core, so their moment and levels are left out. Its PAW file is pslibrary's, regenerated by Quantum ESPRESSO 7.5's atomic code with an added f projector that was set by agreement with VASP.", "Holding 4f in the core leaves false steps in formation energy. Beyond La's own error against measurement, our sesquioxides in plain r²SCAN are bound too weakly by 0.4 eV for each Pr, 0.25 for Nd and 0.1 for Sm, and too strongly by up to 0.1 for Tb to Er and 0.2 for Tm. Gd's and Lu's, with 4f in the valence, are 0.15 and 0.2 too weak on that scale. The steps are smaller in alloys. The energy above competing phases mostly cancels these steps. A frozen 4f shell overstates the lanthanides' contraction. In our r²SCAN tests against measured cells, insulators' volumes were typically 2% too large with Pr or Nd and 1 to 2% too small with Dy to Tm, against 0.5% too large with Y, La or Lu."], "structure": {"origin_choice": 2, "cell": {"a": 6.812, "c": 5.962}, "sites": [["Er", "4a", 0, 0.75, 0.125], ["P", "4b", 0, 0.25, 0.375], ["O", "16h", 0, 0.0737, 0.2137]], "relaxed_in": "r²SCAN+D3", "starting_structure": "a measured one from the Crystallography Open Database", "before_relaxation": {"space_group": "I4_1/amd", "origin_choice": 2, "cell": {"a": 6.851, "c": 5.997}, "sites": [["Er", "4a", 0, 0.75, 0.125], ["P", "4b", 0, 0.25, 0.375], ["O", "16h", 0, 0.0743, 0.216]]}}, "values": {"volume_Å3_per_atom": 11.53, "density_g_per_cm3": 6.3, "formation_energy_eV_per_atom": -3.374, "band_gap_eV": 7.01, "least_direct_gap_eV": 7.01, "magnetic_order_without_4f_moments": "none"}, "measured": ["Measured at an unlisted temperature: a = 6.851 Å and c = 5.997 Å (Ni et al., American Mineralogist 80, 21, 1995; COD 9001658). The relaxed volume is 1.7% smaller. In the measured cell, the relaxed fractional coordinates put every atom within 0.02 Å of its measured place."], "notes_on_the_results": {"notes": ["Relaxed ErPO₄: space group I4_1/amd, 12 atoms in the primitive cell, 11.53 Å³ per atom, 6.30 g/cm³", "Neighbours: Er has 8 O (4 at 2.27 and 4 at 2.35 Å) [distorted ErO₈ triangular dodecahedron]. P has 4 O at 1.54 Å. O has 1 P at 1.54 Å and 2 Er at 2.27 and 2.35 Å. The shortest Er–Er distance is 3.72 Å.", "Formation energy: −3.374 eV per atom, from hcp Er (space group P6_3/mmc, with weak ferromagnetic 5d moments in r²SCAN+D3), black P (space group Cmce; measured enthalpies usually start from red P or else from white P, which lies higher) and O₂ molecules.", "Magnetism: no moments survive from a start with parallel spins. Er's 4f moment is left out, since its 4f electrons are held in the core.", "Band gap (r²SCAN+D3): 7.01 eV, direct, at Γ."]}, "run_times": {"this_calculation": ["Our DFT code, r²SCAN+D3 single point, 2 runs (12 atoms): 8 s (4×4×4 k-mesh, spin-polarised) and 9 s (256 k-points) on 4 vCPUs (Intel Xeon).", "Our DFT code, r²SCAN+D3 relaxation (12 atoms, 4×4×4 k-mesh, 5 steps): 8 s on 4 vCPUs (Intel Xeon).", "Our DFT code, r²SCAN+D3 single point with band energies, 2 runs (12 atoms, 4×4×4 k-mesh): 7 s (bands at 10 k-points) and 12 s (bands at 50 k-points) on 4 vCPUs (Intel Xeon).", "s-dftd3, D3 dispersion energies at several volumes (12 atoms): 1 s on 4 vCPUs (AMD EPYC).", "Together these used 3.0 vCPU-minutes."]}}